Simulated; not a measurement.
{"formula": "ZnAl2GeN4", "space_group": "I-42m", "property": "infrared spectrum", "method": {"name": "r²SCAN, from the harmonic vibrations at Γ and the Born charges", "program": "dft", "known_error": "In our tests of r²SCAN on 200 measured infrared and Raman lines of 41 crystals, half of the frequencies were within 1.6% and nine in ten within 7%, soft ones worst, but no intensity was compared with a measurement."}, "notes": ["By symmetry, the optical modes are 2A1 + 2B1, seen in Raman spectra alone; 4B2 + 6E, seen in both Raman and infrared spectra; and A2, seen in neither.", "The lines are at their harmonic, transverse frequencies. Stability away from Γ wasn't calculated. Only some are described one by one, mostly the strongest. Intensities are areas, averaged over directions and for a mole of the formula as it's written. A relative one has the largest as 100, and is null where symmetry forbids the line. Brackets give the direction of the field that is absorbed. Only the main shares of the kinetic energy are given. A line with no motion named may still stretch bonds.", "The remaining notes are on the crystal's structure and ground state.", "The gap in r²SCAN is typically 20 to 30% too narrow, by our tests."], "structure": {"cell": {"a": 4.461, "c": 8.725}, "sites": [["Zn", "2a", 0, 0, 0], ["Al", "4d", 0, 0.5, 0.25], ["Ge", "2b", 0, 0, 0.5], ["N", "8i", 0.2334, 0.2334, 0.3693]], "relaxed_in": "r²SCAN", "starting_structure": "a calculated one from the Alexandria database"}, "values": {"infrared_active_lines": 10, "strongest_line_cm-1": 670, "its_intensity_km_per_mol": 3491, "total_intensity_km_per_mol": 7505, "highest_polar_longitudinal_frequency_cm-1": 858, "lines": [{"frequency_cm-1": 194, "symmetry": "B2 (∥ c)", "relative_intensity": 0, "raman_active": true, "kinetic_energy": "Zn 66%, Ge 28%"}, {"frequency_cm-1": 449, "symmetry": "B2 (∥ c)", "relative_intensity": 5, "raman_active": true, "kinetic_energy": "Ge 37%, Al 32%, N 23%"}, {"frequency_cm-1": 450, "symmetry": "E (⊥ c)", "relative_intensity": 7, "raman_active": true, "kinetic_energy": "Al 66%, N 31%"}, {"frequency_cm-1": 553, "symmetry": "E (⊥ c)", "relative_intensity": 33, "raman_active": true, "kinetic_energy": "N 66%, Al 28%"}, {"frequency_cm-1": 585, "symmetry": "B2 (∥ c)", "relative_intensity": 45, "raman_active": true, "kinetic_energy": "N 60%, Al 39%", "motion": "stretches Al–N"}, {"frequency_cm-1": 670, "symmetry": "E (⊥ c)", "relative_intensity": 100, "raman_active": true, "kinetic_energy": "N 71%, Al 27%", "motion": "stretches Al–N"}, {"frequency_cm-1": 733, "symmetry": "B2 (∥ c)", "relative_intensity": 23, "raman_active": true, "kinetic_energy": "N 90%", "motion": "stretches Ge–N"}, {"frequency_cm-1": 747, "symmetry": "A1", "relative_intensity": null, "raman_active": true, "kinetic_energy": "N 100%", "motion": "stretches Ge–N"}], "all_absorbing_lines_cm-1": [194, 220, 302, 449, 450, 553, 585, 670, 709, 733], "their_relative_intensities": [0, 1, 0, 5, 7, 33, 45, 100, 1, 23]}, "ground_state": {"method": "r²SCAN", "program": "dft", "energy_above_hull_meV_per_atom": 9, "magnetic_order": "none"}, "notes_on_the_results": {"notes": ["The Born charges, as means over directions and each element's atoms, are 1.82 for Zn, 2.64 for Al, 3.10 for Ge and −2.55 for N."]}, "run_times": {"this_property": ["r²SCAN DFPT Γ-point phonons, permittivity and Born charges with their ground state (8 atoms, 5×5×5 k-mesh, 6×6×6 k-mesh for the field's response in a reduced basis): 2.8 min on 4 vCPUs (AMD EPYC)."]}}